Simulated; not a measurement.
{"material": "amorphous Si₅₉Ca₂₆B₁₅ oxynitride with 39% N", "nominal_atomic_percent": {"B": 6.27, "Ca": 10.86, "N": 22.7, "O": 35.51, "Si": 24.65}, "how_its_cells_were_made": "The learned potential PET-MAD-S 1.6 cooled 6 melts of about 98 atoms (starting temperature 3600 to 4400 K) at 100 to 120 K/ps, with its pressure corrected to DFT's, to 45% of their starting temperature, and then to 300 K in a few ps. VASP, in r²SCAN+rVV10 without spin, then relaxed each glass's atoms and volume at 0 K. Springs kept the hot anions from pairing. So fast a quench leaves more disorder than a real glass has, and the composition may really crystallise or unmix.", "caution": "Some of these results are doubtful; see the notes after them.", "cell": "Number 5 of 6. One cell's values scatter about the glass's.", "atoms_in_the_cell": {"B": 6, "Ca": 11, "N": 22, "O": 35, "Si": 24}, "structure": {"method": "A learned potential's quench, last relaxed in r²SCAN+rVV10 by our DFT code.", "cubic_cell_side_angstrom": 10.757, "positions_angstrom": {"B": [[3.65, 1.46, 10.05], [1.29, 3.87, 7.2], [0.01, 6.2, 1.02], [5.76, 2.6, 7.83], [9.57, 4.29, 2.87], [0.61, 7.74, 2.66]], "Ca": [[1.32, 2.93, 3.8], [8.39, 7.21, 3.47], [3.31, 4.68, 8.61], [0.77, 2.95, 0.37], [6.49, 0.07, 1.37], [1.4, 9.27, 5.17], [8.97, 2.93, 8.21], [4.99, 7.26, 0.15], [2.93, 0.88, 7.11], [4.52, 3.47, 0.96], [5.79, 7.03, 6.38]], "N": [[9.46, 6.57, 1.4], [1.42, 9.46, 7.71], [6.51, 3.08, 8.81], [0.71, 4.07, 8.39], [1.2, 6.64, 1.83], [3.86, 0.4, 9.17], [7.08, 2.5, 1.63], [9.78, 3.62, 1.68], [7.74, 10.38, 10.16], [8.31, 4.38, 3.6], [4.98, 2.22, 6.83], [7.89, 8.32, 8.01], [0.35, 0.64, 6.08], [2.32, 5.63, 4.22], [2.19, 3.68, 6.24], [6.73, 2.8, 4.6], [9.52, 6.01, 8.29], [9.14, 2.14, 10.3], [7.76, 4.7, 10.68], [8.43, 6.91, 5.83], [7.5, 7.39, 10.22], [0.25, 7.57, 4.01]], "O": [[5.92, 0.03, 4.03], [4.05, 6.38, 2.16], [3.16, 2.71, 9.81], [5.84, 6.77, 4.22], [2.15, 10.22, 0.62], [1.5, 6.68, 8.61], [0.21, 5.79, 6.03], [3.58, 10.49, 2.84], [6.84, 5.72, 8.25], [1.72, 1.55, 2.12], [10.69, 4.8, 3.62], [5.64, 4.44, 2.69], [3.56, 10.18, 5.43], [9.85, 2.5, 4.5], [9.9, 0.28, 8.55], [8.77, 0.15, 4.41], [7.56, 9.25, 2.84], [6.69, 6.56, 1.76], [0.66, 8.49, 10.19], [3.26, 8.39, 9.46], [7.24, 9.21, 5.58], [2.52, 4.22, 1.82], [4.91, 9.45, 0.47], [3.99, 1.28, 0.74], [0.31, 5.43, 10.6], [9.85, 9.23, 6.48], [4.11, 1.8, 4.35], [0.45, 9.0, 2.12], [3.75, 5.94, 6.73], [10.32, 10.7, 0.37], [8.78, 4.3, 6.31], [4.5, 4.21, 4.98], [5.62, 8.97, 8.89], [5.04, 5.08, 10.07], [8.5, 1.88, 6.31]], "Si": [[9.64, 1.13, 5.39], [9.18, 0.47, 10.06], [5.17, 2.74, 5.24], [4.35, 9.67, 9.72], [3.19, 4.96, 5.57], [8.44, 3.12, 0.73], [8.04, 6.78, 8.71], [7.21, 9.01, 9.42], [6.96, 3.46, 3.01], [8.38, 3.26, 5.07], [0.28, 5.63, 8.99], [5.55, 6.06, 2.86], [9.41, 5.79, 6.53], [8.43, 8.47, 6.44], [0.0, 10.3, 7.37], [4.31, 0.16, 4.23], [2.82, 0.52, 1.64], [2.51, 5.7, 2.46], [7.99, 6.27, 0.67], [0.66, 9.58, 0.63], [7.39, 10.06, 4.19], [6.51, 4.61, 9.5], [0.63, 6.01, 4.46], [1.7, 8.32, 8.92]]}}, "density": {"method": "The volume that VASP's r²SCAN+rVV10 gave after the learned potential's quench.", "known_error": "It was 4% from the measured density (root mean square) in 45 oxide glasses and dense films.", "g_per_cm3": 2.73}, "thermal_conductivity": {"method": "Calculated by the harmonic theory of Allen and Feldman, in r²SCAN+rVV10 without spin, by our plane-wave PAW DFT code. That relaxed the cell's atoms again at its volume, to 0.003 eV/Å, and found its force constants by perturbation theory, at 500 eV and Γ. They were interpolated to 4×4×4 wavevectors, with the long-ranged forces of the Born charges. A mode's diffusivity sums its couplings to the others by the heat flux, and we gave that sum's delta function a Gaussian's standard deviation of 1.5 meV, which is four spacings of the lower half of the modes. The modes have Bose–Einstein statistics, and the structure is frozen at every temperature. Anharmonicity, the long free paths of sound waves, any electrons' heat and a film's interfaces are left out.", "known_error": "It usually reads low, and it failed its check on films. For about 55 bulk oxide glasses at room temperature, it gave a median 0.8 of the measured value, and 0.65 to 1.1 for eight in ten. About a quarter of those were measured as diffusivities, which we multiplied by our own heat capacities. For 19 oxide and nitride films the median was 0.8 too, but that range was 0.5 to 1.6, and it predicted the changes between one laboratory's films no better than assuming none. In–Zn and In–Ga–Zn oxides read 0.45 to 0.75, and no oxide of Hf or Zr could be checked. Other temperatures are nearly unchecked, and the cold values can be much lower still, as Si₃N₄'s was at 100 K.", "at_300_k_w_per_m_k": 0.896, "along_x_y_and_z_at_300_k_w_per_m_k": [0.957, 0.788, 0.943], "by_temperature_w_per_m_k": {"100 K": 0.426, "150 K": 0.609, "200 K": 0.737, "250 K": 0.828, "300 K": 0.896, "400 K": 0.987, "500 K": 1.04, "600 K": 1.08}}, "dielectric_response": {"method": "Perturbation theory in r²SCAN+rVV10 by our DFT code, on a shifted 2×2×2 mesh, with the ions' part from the harmonic modes at Γ. One soft mode can dominate that part in a cell.", "known_error": "These weren't themselves checked against measurements. In 356 oxide cells both constants were a median 2% above those of a method in VASP, whose static constant erred by about 25% against measured oxides. That one was 1.6 to 1.8 times too high for five of nine films with much La or Zr, and only 0.4 to 0.6 of the four highest measured constants, those of Nb₂O₅, SrTa₂O₆, LaLuO₃ and a bismuth borate.", "electronic_dielectric_constant": 3.06, "static_dielectric_constant": 8.58, "mean_born_charges_e": {"B": 1.94, "Ca": 2.4, "N": -2.2, "O": -1.89, "Si": 3.19}}, "notes_on_the_results": {"caution": ["In this cell, as last relaxed in r²SCAN+rVV10 by our DFT code, boron has only two neighbours within 2 Å at 2 of 6 sites. The learned potential's fast quench often leaves such atoms, which a real glass needn't have. In r²SCAN+rVV10, cells with them typically have a harmonic mode at 1,800 to 2,100 cm⁻¹, which cells without them lack."]}, "run_times": ["r²SCAN+rVV10 relaxation, perturbation theory with a field and Allen–Feldman sums in our DFT code (98 atoms): 365 s on 16 vCPUs (AMD EPYC)."]}